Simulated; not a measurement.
{"formula": "Ta4CN3", "space_group": "Pm-3m", "property": "surface energy and work function", "of": {"face": "(1 1 1)", "terminations": ["half a plane of Ta, with CN3 at 1.27 Å beneath it as cut", "half a plane of Ta, with CN3 at 1.27 Å beneath it as cut"]}, "method": {"name": "r²SCAN on a slab", "program": "dft", "known_error": "In our r²SCAN tests, work functions were 0.2 eV too low on average and up to 0.7 (37 faces of 16 crystals), and five elements' mean surface energies within 21% of measurement; compounds' are untested."}, "notes": ["The surface stress is rough: in our test on one face of a metal, it went from 0.8 to 1.9 N/m with the mesh and the thickness.", "The cut leaves half of one plane on each side, and a face that ends in a whole plane can have very different values.", "The cut breaks 59.3 Ta–Ta (3.12 Å), 26.7 Ta–N (2.21 Å) and 8.9 Ta–C (2.21 Å) bonds per nm², for the two new faces together.", "The slab's two sides end in the same planes, but their atoms may lie differently, so its energy and stress are their means, and any pair of numbers has one for each.", "The slab is bare and stoichiometric. A learned potential (PET-OMat) chose its cut and starting positions, from which r²SCAN relaxed it, with its middle held. A reconstruction may have been missed, and no other thickness was tried.", "The values leave out spin–orbit coupling."], "caution": "Some of these results are doubtful; see the notes after them.", "structure": {"cell": {"a": 4.412}, "sites": [["Ta", "1a", 0, 0, 0], ["Ta", "3c", 0, 0.5, 0.5], ["C", "1b", 0.5, 0.5, 0.5], ["N", "3d", 0.5, 0, 0]], "relaxed_in": "r²SCAN", "starting_structure": "an ordered model of a disordered alloy, made by putting other elements into a structure from the Materials Project or the Crystallography Open Database and relaxing it with the learned potential PET-OMat", "slab": {"atoms": 40, "thickness_A": 12.7, "surface_cell": {"a": 6.24, "b": 6.24, "gamma": 60.0}}}, "values": {"mean_surface_energy_J_per_m2": null, "work_function_eV": [4.31, 4.44], "mean_tensile_surface_stress_averaged_over_directions_N_per_m": 1.2, "outer_atoms_move_out_from_slab_middle_A": [{"Ta": -0.33}, {"Ta": {"least": -0.39, "greatest": -0.27}}]}, "ground_state": {"method": "r²SCAN", "program": "dft", "energy_above_hull_meV_per_atom": 284, "magnetic_order": "none"}, "notes_on_the_results": {"notes": ["Relaxed in a learned potential, the crystal would itself distort in this face's cell. That may have lowered the surface energy by up to 0.24 J/m², so it isn't given as a value. The slab's free planes may have distorted too, so its other values are less sure.", "Another cut of this face gives 2.16 J/m², as the mean of its two sides."]}, "run_times": {"this_property": ["The learned potential PET-OMat, first guess at the structure, which DFT may not use (8 atoms): 8 s on 4 vCPUs (Intel Xeon).", "The learned potential PET-OMat, screening and relaxations of candidate slabs, 3 runs (at most 112 atoms): from 38 s (1 face) to 84 s (7 faces) on 16 vCPUs (AMD EPYC), summing to 2.8 min.", "r²SCAN relaxation in a fixed cell, 4 runs (36 k-points, cell with vacuum): from 44 s (40 atoms, 11 steps) to 2.4 min (56 atoms, 10 steps) on 16 vCPUs (AMD EPYC), summing to 6.9 min.", "r²SCAN single point, 4 runs (81 k-points, cell with vacuum): from 21 s (40 atoms) to 89 s (56 atoms) on 16 vCPUs (AMD EPYC), summing to 4.5 min.", "r²SCAN single point, 2 runs (8 atoms): 33 s (2,106 k-points) and 55 s (3,645 k-points) on 4 vCPUs (Intel Xeon).", "Together these used 3.9 vCPU-hours.", "These runs were for 4 cuts of its faces together."]}}